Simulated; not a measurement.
{"formula": "Y2Ni3P4", "space_group": "P-4m2", "property": "relaxed structure and formation energy", "method": {"name": "r²SCAN", "program": "dft", "known_error": "On compounds other than oxides and halides in our tests, it missed measured formation enthalpies by 0.06 eV per atom and volumes by 1.6% on average. Its competing phases and elements may have used any of our builds. Put on one zero, their energies agreed within 0.13 meV per atom in nine of ten, but about one magnetic run in fifty ended in another state."}, "notes": ["A learned potential took the relaxation's first steps, and DFT finished it. No distortion of lower symmetry was looked for, except any that an order of spins or orbitals brings, so the crystal may be unstable against one.", "The hull is built from a list of measured and predicted phases of these elements, in the same method. Most of those were relaxed by a learned potential and then loosely by DFT, which in a few left the potential's cell as it was.", "In our tests the cohesive energies of 22 transition metals missed by 0.4 eV per atom on average, and a compound carries its elements' errors in proportion.", "The states at the Fermi level are averaged over about 0.1 eV.", "A label such as Ni1 counts that element's sites, in the structure's order.", "The formation energy is relative to hcp Y (ferromagnetic in r²SCAN, unlike the real metal; the moments lower that metal by about 40 meV per Y atom), ferromagnetic fcc Ni and black P (measured enthalpies usually start from red P or else from white P, which lies higher).", "Our list of phases has no other structure of this formula, so none was compared."], "structure": {"cell": {"a": 3.85, "c": 9.174}, "sites": [["Y", "2g", 0, 0.5, 0.2618], ["Ni", "1a", 0, 0, 0], ["Ni", "1b", 0.5, 0.5, 0], ["Ni", "1c", 0.5, 0.5, 0.5], ["P", "2g", 0, 0.5, 0.623], ["P", "2g", 0, 0.5, 0.8727]], "relaxed_in": "r²SCAN", "before_relaxation": {"source": "a guess, made by putting other elements into another crystal's structure, and relaxing or resizing it with learned potentials", "space_group": "P-4m2", "cell": {"a": 3.844, "c": 9.18}, "sites": [["Y", "2g", 0, 0.5, 0.2621], ["Ni", "1a", 0, 0, 0], ["Ni", "1b", 0.5, 0.5, 0], ["Ni", "1c", 0.5, 0.5, 0.5], ["P", "2g", 0, 0.5, 0.6243], ["P", "2g", 0, 0.5, 0.8723]]}}, "values": {"formation_energy_eV_per_atom": -1.129, "energy_above_hull_meV_per_atom": 2, "cohesive_energy_eV_per_atom": 5.1, "band_gap_eV": 0.0, "states_at_fermi_level_per_eV_per_atom": 0.31, "unenhanced_sommerfeld_coefficient_mJ_per_K2_per_mol_of_atoms": 0.74, "density_g_per_cm3": 5.83, "volume_Å3_per_atom": 15.11, "magnetic_order": "none", "dimensions_of_bonding": 3, "is_polar": false, "nearest_neighbours_Å": {"Ni–P": 2.23, "Y–Ni": 2.91}, "neighbours": {"Y": "6 Ni (2 at 2.91 and 4 at 3.08 Å) and 9 P (4 at 2.92, 4 at 2.99 and 1 at 3.31 Å) [1 more P at 3.57 Å]", "Ni1": "4 P at 2.25 Å, 4 Ni at 2.72 Å and 4 Y at 3.08 Å [NiP₄ tetrahedron, angles 106 to 118°]", "Ni2": "4 P at 2.25 Å, 4 Ni at 2.72 Å and 4 Y at 3.08 Å [NiP₄ tetrahedron, angles 106 to 118°]", "Ni3": "4 P at 2.23 Å and 4 Y at 2.91 Å [NiP₄ tetrahedron, angles 105 to 119°]", "P1": "2 Ni at 2.23 Å, 1 P at 2.29 Å and 5 Y (4 at 2.92 and 1 at 3.31 Å)", "P2": "4 Ni at 2.25 Å, 1 P at 2.29 Å and 4 Y at 2.99 Å"}, "shortest_distances_of_other_pairs_Å": {"Y–Y": 3.85}, "lowest_mixture_of_other_formulas": [{"formula": "YNi2P2", "space_group": "I4/mmm", "share_of_atoms": 0.741, "formation_energy_eV_per_atom": -1.088, "structure_is_from": "the Materials Project"}, {"formula": "YP", "space_group": "Fm-3m", "share_of_atoms": 0.148, "formation_energy_eV_per_atom": -1.872, "structure_is_from": "the Materials Project"}, {"formula": "NiP2", "space_group": "Pnnm", "share_of_atoms": 0.111, "formation_energy_eV_per_atom": -0.436, "structure_is_by_analogy": true}], "energy_above_that_mixture_meV_per_atom": 2}, "notes_on_the_results": {"notes": ["Through its 9 P, Y shares faces with 4 Y and 2 Ni, edges with 8 Y and 4 Ni, and corners with 12 Ni. Through their 4 P, Ni1 and Ni2 each share edges with 4 Y and 4 Ni, and corners with 8 Y and 4 Ni (Ni–P–Ni 118°). Through its 4 P, Ni3 shares faces with 4 Y, and corners with 8 Y and 4 Ni (Ni–P–Ni 119°).", "The NiP₂ in the mixture lies 20 meV per atom below a measured form, which is in space group C2/c (COD 1526196).", "The relaxed crystal is itself among the listed phases, one built by analogy with a form of Pr₂Ni₃P₄.", "No lower state came from starting with parallel or opposed spins."]}, "run_times": {"relaxation_and_ground_state": ["The learned potential PET-OMat, first guess at the structure, which DFT may not use (9 atoms): 7 s on 4 vCPUs (Intel Xeon).", "r²SCAN single point, 8 runs: from 12 s (9 atoms, 256 k-points, light settings) to 51 s (18 atoms, 128 k-points, spin-polarised, light settings) on 4 vCPUs (AMD EPYC), summing to 3.0 min.", "r²SCAN single point, 2 runs (18 atoms, 128 k-points, spin-polarised, light settings): 23 to 26 s each on 16 vCPUs (AMD EPYC).", "r²SCAN relaxation (9 atoms, 294 k-points, 5 steps): 23 s on 4 vCPUs (AMD EPYC).", "r²SCAN relaxation (9 atoms, 648 k-points, 4 steps): 13 s on 16 vCPUs (AMD EPYC).", "r²SCAN single point with band energies (9 atoms, 294 k-points, bands at 160 k-points): 36 s on 4 vCPUs (AMD EPYC).", "Together these used 33 vCPU-minutes."]}}